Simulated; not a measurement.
{"property": "migration barrier of a dopant or an impurity", "host": "SrTiO3", "host_structure": "tetragonal", "guest": "Cl", "defect": "interstitial Cl", "charge": 1, "unpaired_electrons": 0, "choice_of_charge": "A rough first look in r²SCAN tried the charges +1 and −1. This one was taken as the lowest of those over part of the gap. It needn't be the stable one at a given Fermi level.", "definition": "The highest point of the lowest path that was found on which the guest can travel without end in at least one direction, counted from the defect's lowest form (a form is a relaxed local minimum), at a fixed charge and spin. As for diffusion in equilibrium, the path needn't pass through that form, though a guest that starts there has to get out of it first. The guest may take a host atom's site while that atom stays beside it (within 3.3 Å for the lowest form, unless the path has a lower one, and about 4.7 Å on the way, or 0.3 Å more in the larger cell). It leaves out the energy to form the defect, and any trapping at others.", "method": "Plane-wave PAW DFT in our DFT code, on the host's r²SCAN lattice, with the supercell fixed and all atoms free. Forms were relaxed from many starts and joined by climbing-image elastic bands, in r²SCAN at 420 eV, in 80 sites with one mean-value k-point. The search then went on from its low forms and hops in 270 sites with one mean-value k-point. In all it took 216 relaxations and 242 bands in r²SCAN. r²SCAN's barrier is from single points on the deciding structures, at 520 eV with 2×2×2 k-points. HSE06's adds to each of those the change from r²SCAN to HSE06 in the 80-site cell, where both relaxed the forms and the bands. HSE06 had no search of its own. The barrier has no spin polarisation. Single points at 420 eV, with the searches' k-points, then tested the lowest form and the highest saddle against r²SCAN's triplet and, if that lay under 2.5 eV above, against a start with opposite spins. Warnings about magnetism can come from those. A charged cell has a uniform background, and no correction, which would nearly cancel in a barrier. There is no zero-point, thermal, spin–orbit or added dispersion term.", "known_errors": "Against measured barriers of interstitials, r²SCAN missed 13 in covalent semiconductors, mostly silicon, by 0.11 eV on average (at worst 0.75 too low); 5 of H, Li and He in TiO₂, SnO₂ and In₂O₃ by 0.42 eV on average (at worst 1.15 too low); and 10 loosely measured ones, most in nitrides, by 0.43 eV on average (at worst 1.15 too low). HSE06 did about as well. None was of a halogen or in HfO₂, ZrO₂ or Al₂O₃, and a measured barrier can include trapping or be along a harder direction. The search can miss a lower form or path. A second one, with other random starts and twice the effort, moved 3 of 97 barriers by over 0.1 eV. VASP, on the same structures, came within 0.02 eV of 18 r²SCAN barriers of closed-shell defects in hosts with a gap, on average, and 0.11 at worst.", "migration_barrier_eV": {"r2SCAN": 1.47, "HSE06": 1.65}, "r2SCAN_barrier_is_for_travel": "in all three dimensions, to within about 0.05 eV", "directions": {"about": "These are r²SCAN's as relaxed, and those by extent count from form A. Directions and planes are in the conventional cell, and stand for their equivalents, which together may span more dimensions than one path does. All but the lowest had a lighter search, and so are upper bounds.", "r2SCAN_barriers_by_extent_of_travel_eV": {"within the (0 0 1) plane": 1.47, "in all three dimensions": 1.48}}, "path": {"about": "Structures and energies here are r²SCAN's as relaxed, before the final single points, and energies count from form A. A letter stands for all of a form's copies by symmetry, and a hop may be taken either way. Up to five of the lowest forms are listed, with those on the path. Other atoms than those named may lie well off their sites.", "forms": {"A": {"r2SCAN_energy_eV": 0.0, "is": "Cl 0.4 Å from a site of O, with a displaced O atom 2.8 Å from it. Nearest to the guest are 2 Ti at 2.34 to 2.35 Å, 2 Sr at 2.77 to 2.93 Å and at least 8 O at 2.80 to 2.93 Å."}, "B": {"r2SCAN_energy_eV": 0.0, "is": "Cl on a site of O, with a displaced O atom 2.8 Å from it. Nearest to the guest are 2 Ti at 2.34 to 2.35 Å, 8 O at 2.77 to 2.92 Å and at least 2 Sr at 2.79 to 2.92 Å."}, "C": {"r2SCAN_energy_eV": 0.08, "is": "Cl on a site of O, with a displaced O atom 2.9 Å from it. Nearest to the guest are 2 Ti at 2.32 to 2.36 Å, 2 Sr at 2.84 to 2.88 Å and 6 O at 2.86 to 2.90 Å."}, "D": {"r2SCAN_energy_eV": 0.12, "is": "Cl on a site of O, with a displaced O atom 3.0 Å from it. Nearest to the guest are 2 Ti at 2.32 to 2.36 Å, 1 Sr at 2.81 Å and 4 O at 2.85 to 2.87 Å."}, "E": {"r2SCAN_energy_eV": 0.12, "is": "Cl on a site of O, with a displaced O atom 3.1 Å from it. Nearest to the guest are 2 Ti at 2.32 to 2.36 Å, 5 O at 2.82 to 2.89 Å and 2 Sr at 2.84 to 2.88 Å."}, "F": {"r2SCAN_energy_eV": 0.19, "is": "Cl 0.3 Å from a site of O, with a displaced O atom 2.7 Å from it. Nearest to the guest are 2 Ti at 2.34 to 2.35 Å, 7 O at 2.72 to 2.92 Å and 2 Sr at 2.73 to 2.92 Å."}, "G": {"r2SCAN_energy_eV": 0.2, "is": "Cl on a site of O, with a displaced O atom 2.7 Å from it. Nearest to the guest are 2 Ti at 2.35 Å, 8 O at 2.72 to 2.93 Å and at least 2 Sr at 2.74 to 2.90 Å."}, "H": {"r2SCAN_energy_eV": 0.2, "is": "Cl 0.5 Å from a site of O, with a displaced O atom 3.7 Å from it. Nearest to the guest are 2 Ti at 2.34 to 2.36 Å, 5 O at 2.55 to 2.88 Å and 2 Sr at 2.68 to 2.79 Å."}, "I": {"r2SCAN_energy_eV": 0.2, "is": "Cl 0.5 Å from a site of O, with a displaced O atom 3.7 Å from it. Nearest to the guest are 2 Ti at 2.34 to 2.36 Å, 1 O at 2.54 Å, 2 Sr at 2.68 to 2.79 Å and 5 O at 2.74 to 2.92 Å."}, "J": {"r2SCAN_energy_eV": 1.31, "is": "Cl between the sites. Nearest to the guest are 1 O at 1.68 Å."}, "K": {"r2SCAN_energy_eV": 1.32, "is": "Cl 0.7 Å from a site of O, with a displaced O atom 1.6 Å from it. Nearest to the guest are 1 O at 1.65 Å."}, "L": {"r2SCAN_energy_eV": 1.35, "is": "Cl 0.7 Å from a site of O, with a displaced O atom 1.7 Å from it. Nearest to the guest are 1 O at 1.66 Å."}}, "hops": [{"hop": 1, "between": ["F", "B"], "largest_moves": "O by 1.1 Å and Cl by 0.6 Å", "r2SCAN_energies_along_it_eV": [0.19, 0.89, 0.07, 0.02, 0.04, 0.0]}, {"hop": 2, "between": ["G", "F"], "largest_moves": "O by 0.6 Å, O by 0.5 Å and Cl by 0.5 Å", "r2SCAN_energies_along_it_eV": [0.2, 0.18, 0.21, 0.19, 0.18]}, {"hop": 3, "between": ["I", "G"], "largest_moves": "O by 0.6 Å", "r2SCAN_energies_along_it_eV": [0.2, 0.22, 0.18, 0.2, 0.2]}, {"hop": 4, "between": ["I", "H"], "largest_moves": "O by 0.7 Å", "r2SCAN_energies_along_it_eV": [0.2, 0.23, 0.26, 0.25, 0.23]}, {"hop": 5, "between": ["K", "H"], "largest_moves": "O by 1.2 Å", "r2SCAN_energies_along_it_eV": [1.32, 1.45, 0.5, 0.23, 0.2]}, {"hop": 6, "between": ["L", "K"], "largest_moves": "Cl by 1.5 Å", "r2SCAN_energies_along_it_eV": [1.35, 1.41, 1.47, 1.43, 1.43, 1.38, 1.34], "is_the_highest": true}, {"hop": 7, "between": ["J", "L"], "largest_moves": "O by 0.6 Å and Cl by 0.6 Å", "r2SCAN_energies_along_it_eV": [1.32, 1.35, 1.41, 1.37, 1.35]}, {"hop": 8, "between": ["H", "C"], "largest_moves": "O by 1.0 Å and O by 1.0 Å", "r2SCAN_energies_along_it_eV": [0.23, 0.3, 0.66, 0.25, 0.11, 0.1]}, {"hop": 9, "between": ["C", "C"], "largest_moves": "O by 1.8 Å", "r2SCAN_energies_along_it_eV": [0.1, 0.1, 0.16, 0.85, 0.15, 0.08, 0.08]}], "a_sequence_of_hops_that_repeats": [1, 2, 3, 4, 5, 6, 7, 7, 6, 5, 8, 9, 8, 4, 3, 2, 1], "at_the_highest_saddle": "Nearest to the guest are 2 O at 1.79 to 1.93 Å and 1 Ti at 2.19 Å.", "r2SCAN_top_of_the_lowest_path_found_that_passes_through_A_as_relaxed_eV": 1.48}, "r2SCAN_as_relaxed_by_sites_in_the_supercell_eV": {"80": 1.4, "270": 1.47, "80, for the larger cell's form and saddle": 1.51}, "structures": {"about": "The cells are the host's r²SCAN ones. The atoms are those within 4.5 Å of the guest, in Å from it, as r²SCAN relaxed them. The saddle needn't lie beside the lowest form.", "space_group": "I4/mcm (140)", "conventional_cell_ang": [[5.518, 0.0, 0.0], [0.0, 5.518, 0.0], [0.0, 0.0, 7.827]], "supercell_ang": [[-16.554, 0.0, 0.0], [0.0, 16.554, 0.0], [8.277, -8.277, -11.741]], "lowest_form": ["Cl 0.00 0.00 0.00", "Ti 1.77 -1.52 0.24", "Ti -1.52 1.77 0.25", "Sr -1.46 -1.46 -1.85", "O 0.17 0.15 -2.79", "O 0.22 2.86 0.21", "O 2.86 0.22 0.21", "O -2.84 0.42 0.26", "O 0.42 -2.84 0.26", "O -1.54 1.83 -1.68", "O 1.83 -1.55 -1.67", "Sr -1.29 -1.28 2.30", "O -1.21 1.55 2.17", "O 1.55 -1.21 2.17", "Sr 1.70 1.71 -1.68", "Sr 1.52 1.53 2.22", "O -2.43 -2.43 0.27", "O 3.23 -2.52 0.41", "O -2.52 3.23 0.40", "Ti -1.32 1.56 -3.58", "Ti 1.55 -1.31 -3.59", "O 0.22 0.22 4.15", "Ti -1.25 -4.01 0.27", "Ti -4.04 -1.23 0.27", "O 0.18 0.18 -4.22", "O 2.99 2.99 0.26", "O -2.51 0.08 -3.68", "O 0.09 -2.51 -3.68"], "highest_saddle": ["Cl 0.00 0.00 0.00", "O -1.01 1.16 0.92", "O 0.62 -0.76 -1.66", "Ti -1.07 1.05 -1.59", "Sr 2.33 0.93 0.86", "Sr -0.97 -2.31 0.88", "O 0.58 2.19 -1.48", "O -2.36 -0.29 -1.32", "O 1.91 -1.94 0.69", "O 0.67 -0.42 2.71", "Ti -0.81 0.76 2.83", "Ti 1.99 -2.04 -1.20", "O -2.06 -0.66 2.66", "O -2.10 2.49 -1.33", "O 3.30 -0.47 -1.18", "O -1.00 0.92 -3.36", "O 0.54 2.30 2.83", "O 0.72 -3.46 -1.26", "Sr -3.59 0.81 0.75", "Sr -0.81 3.65 0.74", "Ti 1.94 -1.96 2.68", "Sr 1.98 0.79 -3.20", "Sr -0.85 -1.99 -3.26", "O -2.06 -3.16 -1.25", "O 1.85 3.51 0.69", "O -3.56 -1.91 0.69", "O -2.29 2.15 2.77", "Ti 1.91 3.52 -1.22", "Ti -3.56 -1.95 -1.23", "O 0.50 -3.23 2.72", "O 3.39 2.29 -1.22", "O 3.44 -0.58 2.61", "O 2.12 -2.02 -3.25"]}, "warnings_in_any_run_including_those_set_aside": {"cutoff_below_recommended": "The cutoff of 420 eV is below the recommended 500 eV.", "changed_orbitals": "An atom's p, d or f electrons moved to other orbitals or atoms between two SCF runs.", "barrier_in_doubt": "The path is highest at an end point, so it has no barrier, to the accuracy of force_tolerance.", "neb_end_point": "The last end point is at least 0.017 eV higher than another geometry on the same side of the energy maximum, so the barrier from this end point is underestimated.", "lost_moment": "An atom or the cell lost its initial magnetic moment."}, "run_times": ["a first look at one charge, with several r²SCAN relaxations side by side, in our DFT code (81 atoms): 240 s on 16 vCPUs (AMD EPYC).", "a stretch of the search, which is many r²SCAN relaxations and elastic bands, in our DFT code, 14 runs (81 to 271 atoms): 2,941 to 10,397 s each on 16 vCPUs (AMD EPYC).", "r²SCAN single point, in our DFT code, 2 runs (81 atoms): 20 s each on 16 vCPUs (AMD EPYC).", "r²SCAN single point, at the higher cutoff and on the finer mesh, in our DFT code, 6 runs (271 atoms): 355 to 430 s each on 16 vCPUs (AMD EPYC).", "relaxations in r²SCAN and then in HSE06, in our DFT code, 3 runs (81 atoms): 85 to 105 s each on 16 vCPUs (AMD EPYC).", "elastic bands in r²SCAN and then in HSE06, with their ends' relaxations, in our DFT code, 3 runs (81 atoms): 413 to 763 s each on 16 vCPUs (AMD EPYC).", "HSE06 single point, in our DFT code (81 atoms): 53 s on 16 vCPUs (AMD EPYC).", "r²SCAN single points that test a closed shell against spin-polarised states, in our DFT code, 3 runs (81 to 271 atoms): 50 to 490 s each on 16 vCPUs (AMD EPYC)."]}